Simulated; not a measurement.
{"formula": "MnB4", "space_group": "P2_1/c", "property": "relaxed structure and ground state", "method": {"name": "optB88-vdW", "program": "VASP 6.6.1", "in_general": "The crystal is relaxed with density functional theory in VASP, a plane-wave PAW code, using optB88-vdW, a nonlocal van der Waals functional, with spin. DFT starts from a learned potential's guess (PET-MAD or PET-OMat) where that lies near the starting structure, and from the starting structure too where the guess goes far. A few collinear magnetic orders are tried wherever a moment survives, and the relaxation keeps the starting symmetry unless such an order lowers it. All this is at 0 K, for perfectly ordered crystals, without zero-point energy, spin–orbit coupling or a Hubbard U. VASP gives the energies, forces and stresses, and our own optimiser moves the atoms and the cell, with the stress corrected for the finite cutoff."}, "structure": {"cell": {"a": 5.468, "b": 5.348, "c": 5.497, "beta": 115.07}, "sites": [["Mn", "4e", 0.2291, 0.0003, 0.2233], ["B", "4e", 0.1362, 0.6856, 0.3618], ["B", "4e", 0.1701, 0.1316, 0.8262], ["B", "4e", 0.338, 0.6313, 0.1579], ["B", "4e", 0.3693, 0.1795, 0.6275]], "relaxed_in": "optB88-vdW", "starting_structure": "a calculated one from the Materials Project", "before_relaxation": {"space_group": "P2_1/c", "cell": {"a": 5.422, "b": 5.327, "c": 5.455, "beta": 114.82}, "sites": [["Mn", "4e", 0.2287, 0.0006, 0.2223], ["B", "4e", 0.1352, 0.6871, 0.362], ["B", "4e", 0.1707, 0.1299, 0.8244], ["B", "4e", 0.3367, 0.6293, 0.1582], ["B", "4e", 0.3706, 0.1814, 0.6255]]}}, "values": {"volume_Å3_per_atom": 7.28, "density_g_per_cm3": 4.48, "formation_energy_eV_per_atom": -0.275, "band_gap_eV": 0.0, "magnetic_order": "none"}, "notes_on_the_results": {"notes": ["Relaxed MnB₄: space group P2_1/c, 20 atoms in the primitive cell, 7.28 Å³ per atom, 4.48 g/cm³", "Neighbours: Mn has 12 B at 2.00 to 2.31 Å and 1 Mn at 2.66 Å. B1 has 4 B at 1.73 to 1.90 Å and 3 Mn (1 at 2.00, 1 at 2.08 and 1 at 2.10 Å). B2 has 5 B (4 at 1.73 to 1.86 and 1 at 2.10 Å) and 3 Mn (1 at 2.11, 1 at 2.18 and 1 at 2.20 Å). B3 has 5 B at 1.69 to 2.10 Å and 3 Mn (1 at 2.14, 1 at 2.28 and 1 at 2.31 Å). B4 has 4 B at 1.69 to 1.86 Å and 3 Mn (1 at 2.03, 1 at 2.21 and 1 at 2.24 Å).", "DFT ends in this structure both from the starting structure and from a learned potential's guess.", "Formation energy: −0.275 eV per atom, from antiferromagnetic γ-Mn (space group I4/mmm, not its usual form) and α-rhombohedral B (space group R-3m).", "Magnetism: no moments. No lower state came from starting with parallel or opposed spins.", "Band gap (optB88-vdW): none, as the valence and conduction bands overlap, by at least 0.10 eV. The density of states at the Fermi level, averaged over about 0.1 eV, is 0.04 per eV per atom."]}, "run_times": {"this_calculation": ["VASP, optB88-vdW single point, 19 runs: from 37 s (20 atoms, 32 k-points, spin-polarised, light settings) to 9.6 min (40 atoms, 75 k-points, spin-polarised, light settings) on 32 vCPUs, summing to 63 min.", "The learned potential PET-OMat, finite-difference Hessian to precondition DFT's relaxation, 2 runs (20 atoms): 12 s each on 4 vCPUs (AMD EPYC).", "VASP, optB88-vdW relaxation, 2 runs (20 atoms): 2.4 min (56 k-points, 4 steps) and 6.0 min (144 k-points, 6 steps) on 32 vCPUs (AMD EPYC).", "VASP, optB88-vdW single point with band energies (20 atoms, 300 k-points, bands at 1,065 k-points): 9.7 min on 32 vCPUs (AMD EPYC).", "Together these used 43 vCPU-hours."]}}